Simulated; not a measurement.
{"formula": "LiLuF4", "space_group": "I4_1/a", "property": "refractive index and optical absorption", "method": {"name": "r²SCAN by independent particles, moved to HSE06's gap, without excitons, local fields, phonons or spin–orbit coupling", "program": "dft", "known_error": "In our tests on 54 crystals with direct gaps over 1.2 eV, it missed the refractive index measured below the gap by 3% on average, while Abbe numbers were about a quarter too high, and absorption near the edge was often only half the measured."}, "notes": ["r²SCAN puts lutetium's filled 4f level too high, so it may form the valence top here or mix into it, where a real crystal's doesn't.", "The onsets rest on HSE06's gap, which is too narrow in such halides, and leave out excitons, which lower a real edge and so take back part of that error. In our tests on five, that gap lay from 1.5 eV under the measured edge of absorption to 0.3 above it.", "The remaining notes are on the crystal's structure and ground state.", "r²SCAN puts Lu's filled 4f levels above fluorine's 2p band, so a fluoride's gap can be too narrow in r²SCAN. In our tests two Lu fluorides' gaps lay 1.2 to 1.3 eV under those with Y in place of Lu, against 0.2 to 0.3 in HSE06.", "The gap of a halide in r²SCAN is typically 25 to 35% too narrow, by our tests."], "caution": "Some of these results are doubtful; see the notes after them.", "structure": {"origin_choice": 2, "cell": {"a": 5.11, "c": 10.511}, "sites": [["Li", "4a", 0, 0.25, 0.125], ["Lu", "4b", 0, 0.25, 0.625], ["F", "16f", 0.1665, 0.033, 0.7942]], "relaxed_in": "r²SCAN", "starting_structure": "a calculated one from the Materials Project"}, "values": {"refractive_index_at_long_wavelengths": 1.5, "electronic_permittivity": 2.24, "refractive_index_at_589_nm": 1.5, "refractive_index_at_589_nm_by_polarisation": {"across c": 1.5, "along c": 1.51}, "birefringence_at_long_wavelengths": 0.009, "birefringence_at_589_nm": 0.009, "abbe_number": 120, "onset_of_direct_absorption_at_1_per_μm_eV": 10.3, "onset_above_band_gap_eV": 0.23, "onset_of_direct_absorption_at_10_per_μm_eV": 11.04, "direct_absorption_at_589_nm_per_μm": 0, "efficiency_of_an_ideal_solar_cell_0.5_μm_thick_by_direct_absorption_percent": 0.0}, "measured": ["Measured: refractive index 1.468 (scheelite, at 632.8 nm, in the basal plane, 300 K).", "Measured: refractive index 1.46 (single crystal, at 1000 nm, in the basal plane).", "Measured: refractive index 1.49 (single crystal, at 1000 nm, along c).", "Measured: refractive index 1.494 (scheelite, at 632.8 nm, along c, 300 K)."], "ground_state": {"method": "r²SCAN", "program": "dft", "energy_above_hull_meV_per_atom": 0, "magnetic_order": "none"}, "notes_on_the_results": {"notes": ["Every transition is moved up by 2.05 eV, which makes the least direct gap 10.13 eV, as in HSE06. The band gap in HSE06 is 10.07 eV, and without phonons nothing is absorbed between the two.", "The transition across r²SCAN's least direct gap, at Γ, is forbidden or nearly so: its Kane energy 2|p|²/m is under 0.01 eV. The first transition at that point whose mean Kane energy is 1 eV or more lies 0.05 eV higher.", "Some polarisation reaches 1 per μm at 10.25 eV, and at 10.35 eV all of them do, a spread of 0.09 eV. By axis, it is first reached at 10.25 eV across c and 10.35 eV along c.", "Up to 17 eV, the mean ε₂, smoothed, has peaks of 2.0 at 11.3 eV, 1.8 at 12.0 eV, 3.6 at 13.6 eV and 3.3 at 14.7 eV.", "Spin–orbit coupling, which is left out, narrows the least direct gap by 0.08 eV, and may move the onsets by as much.", "The remaining notes are on the crystal's structure and ground state.", "The crystal's relaxation began in space group C2/c with 12 atoms in the primitive cell, and ended within 0.03 Å of the higher symmetry of space group I4_1/a."]}, "run_times": {"this_property": ["HSE06 single point with band energies (12 atoms, 4×4×4 k-mesh, bands at 1 k-point): 16 s on 16 vCPUs (AMD EPYC).", "r²SCAN single point with independent-particle optics, 2 runs (12 atoms, 128 k-points): 11 s (1 k-point for the optics, 37 empty bands) and 2.1 min (49 empty bands) on 4 vCPUs (AMD EPYC).", "Together these used 14 vCPU-minutes."]}}